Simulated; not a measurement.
{"formula": "AgGaSe2", "space_group": "I-42d", "property": "lattice thermal conductivity", "of": {"temperature_K": 300}, "method": {"name": "the phonons' Boltzmann equation with three-phonon, four-phonon and isotope scattering, and wave-like tunnelling between branches, on forces from r²SCAN+rVV10", "program": "The DFT code, phono3py 4.13 and FourPhonon 1.3, with our own scripts for the force constants", "known_error": "In our test of r²SCAN near 300 K on 7 crystals with such strongly damped phonons, it was typically a factor of 1.4 from the measured value, and mostly too low."}, "notes": ["The conductivity is a mean over directions, for the perfect lattice as it is at 0 K, whether or not that survives to this temperature.", "The force constants were fitted to the forces in 140 randomly displaced supercells, with Born charges found by perturbation theory with r²SCAN.", "The strongest bonds set the cubic forces' share, which says little of a loosely held atom.", "The carriers' medians are weighted by the heat that each mode carries, and that of the free path needn't be the product of the other two. These medians follow whichever modes still carry the heat, so more scattering can raise them.", "Branches are counted from the lowest at each wavevector.", "The phonons' mesh has 1,210 wavevectors, and a listed mode's share of the heat is that of all its equivalent wavevectors together. The modes nearest Γ also stand for the longer waves that the mesh misses, so their shares, and those of the lowest frequencies, depend on the mesh. The four-phonon rates are sampled at random, so the lifetime and share of a mode that is scattered mostly that way can be far off.", "Tunnelling between branches is in the conductivity, and is left out of the shares of the heat and of the medians.", "The grains' walls are taken to scatter every phonon. The values by axis within one grain have the bulk crystal's tunnelling.", "Wavevectors q are in the reciprocal axes of the conventional cell.", "The remaining notes are on the crystal's structure and ground state.", "r²SCAN+rVV10 puts Cu's and Ag's filled d levels too high, so such a compound's gap is typically 0.6 to 1.1 eV too narrow, and can close."], "caution": "Some of these results are doubtful; see the notes after them.", "values": {"conductivity_W_per_m_K": 0.67, "conductivity_by_axis_W_per_m_K": {"a": 0.7, "b": 0.7, "c": 0.63}, "isotopically_pure_conductivity_W_per_m_K": 0.68, "conductivity_in_100_nm_grains_W_per_m_K": 0.61, "conductivity_by_axis_within_one_100_nm_grain_W_per_m_K": {"a": 0.63, "b": 0.63, "c": 0.59}, "frequency_below_which_heat_is_carried_in_100_nm_grains_cm-1": {"50%": 39, "90%": 110}, "percent_of_heat_by_the_lowest_three_branches_in_100_nm_grains": 38, "lattice_thermal_diffusivity_mm2_per_s": 0.42, "isochoric_heat_capacity_MJ_per_m3_K": 1.61, "heat_carriers": {"median_free_path_nm": 4.1, "median_speed_km_per_s": 1.3, "median_lifetime_ps": 3.4, "percent_of_heat_capacity_that_carries_half_the_heat": 2.8}, "frequency_below_which_heat_is_carried_cm-1": {"50%": 38, "90%": 104}, "percent_of_heat_by_frequency_cm-1": {"0 to 20": 20, "20 to 40": 35, "40 to 60": 15, "60 to 80": 8, "80 to 100": 11, "100 to 120": 3, "120 to 140": 2, "140 to 160": 1, "160 to 180": 0, "over 180": 5}, "percent_of_heat_by_branch": {"1": 14, "2": 14, "3": 13, "4": 9, "5": 16, "6": 4, "7 to 24": 31}, "modes_that_carry_the_most_heat": [{"branch": 2, "at": "q = (1/11, 0, 0)", "equivalent_wavevectors": 4, "frequency_cm-1": 10, "speed_km_per_s": 2.0, "lifetime_ps": 46, "percent_of_heat": 3.9}, {"branch": 5, "at": "q = (1/11, 1/11, 0)", "equivalent_wavevectors": 4, "frequency_cm-1": 29, "speed_km_per_s": 3.7, "lifetime_ps": 13, "percent_of_heat": 3.5}, {"branch": 5, "at": "q = (1/11, 0, 1/5)", "equivalent_wavevectors": 8, "frequency_cm-1": 31, "speed_km_per_s": 3.0, "lifetime_ps": 7.5, "percent_of_heat": 2.9}, {"branch": 3, "at": "q = (1/11, 0, 0)", "equivalent_wavevectors": 4, "frequency_cm-1": 19, "speed_km_per_s": 3.7, "lifetime_ps": 9.7, "percent_of_heat": 2.8}, {"branch": 1, "at": "q = (1/11, 0, 1/5)", "equivalent_wavevectors": 8, "frequency_cm-1": 10, "speed_km_per_s": 1.3, "lifetime_ps": 36, "percent_of_heat": 2.6}, {"branch": 1, "at": "q = (1/11, 1/11, 1/5)", "equivalent_wavevectors": 8, "frequency_cm-1": 14, "speed_km_per_s": 1.3, "lifetime_ps": 29, "percent_of_heat": 1.9}, {"branch": 5, "at": "q = (1/11, 1/11, 1/5)", "equivalent_wavevectors": 8, "frequency_cm-1": 38, "speed_km_per_s": 3.0, "lifetime_ps": 4.5, "percent_of_heat": 1.6}, {"branch": 5, "at": "q = (2/11, 1/11, 0)", "equivalent_wavevectors": 8, "frequency_cm-1": 43, "speed_km_per_s": 3.3, "lifetime_ps": 4.1, "percent_of_heat": 1.5}], "heat_capacity_weighted_anharmonic_linewidth_percent_of_frequency": 5.7, "cubic_forces_at_classical_thermal_displacements_percent_of_harmonic": 22, "four_phonon_percent_of_heat_carrying_phonons_scattering": 34, "tunnelling_percent_of_conductivity": 20}, "measured": ["Measured: thermal conductivity 1 W/(m K) (295 K).", "Measured: thermal conductivity 1.1 W/(m K) (single crystal, in the basal plane).", "Measured: thermal conductivity 1 W/(m K) (single crystal, along c).", "Measured: thermal conductivity 1 W/(m K) (chalcopyrite).", "Measured: thermal conductivity 1.1 W/(m K) (295 K, earlier value)."], "structure": {"cell": {"a": 5.989, "c": 10.916}, "sites": [["Ag", "4a", 0, 0, 0], ["Ga", "4b", 0, 0, 0.5], ["Se", "8d", 0.2813, 0.25, 0.125]], "relaxed_in": "r²SCAN+rVV10", "starting_structure": "a calculated one from the Open Quantum Materials Database"}, "ground_state": {"method": "r²SCAN+rVV10", "program": "dft", "energy_above_hull_meV_per_atom": 0, "magnetic_order": "none"}, "notes_on_the_results": {"notes": ["The conductivity would be 73% higher without four-phonon scattering, and 1% lower in the relaxation-time approximation. The rise without four-phonon scattering is more than those collisions' share suggests, partly since it rests on modes with little other scattering, which are sampled coarsely.", "Our own correction for the longest sound waves, which phono3py's mesh samples poorly, gives 7% of the conductivity.", "Tunnelling isn't calculated again for the mean values without four-phonon scattering, with one isotope of each element and in grains, but is held at 0.13 W/(m K).", "By the fitted force constants, the lowest optical mode at Γ is 20 cm⁻¹, moving the atoms mostly perpendicular to c, with 64% of its kinetic energy on Ag and 31% on Se; and the lowest mode of the waves that double the cell, at the zone-boundary point q = (0, 0, 1), is 22 cm⁻¹, moving the atoms mostly perpendicular to c, with 67% of its kinetic energy on Ag and 33% on Se. Under 40 cm⁻¹ the fit can be off by tens of cm⁻¹, and can hide a weak instability.", "At 300 K its phonons are strongly damped. Heat then also shifts their frequencies, which is left out, and can change the value by a third or more.", "A separate calculation of its harmonic spectrum, by frozen waves, found no imaginary mode at its own wavevectors.", "The remaining notes are on the crystal's structure and ground state.", "The crystal's relaxation began in space group Cc with 8 atoms in the primitive cell, and ended within 0.03 Å of the higher symmetry of space group I-42d.", "An estimate puts this formula's other structure higher. It rests on a stored DFT result in the DFT code's r²SCAN+rVV10."]}, "run_times": {"this_property": ["Drawing of randomly displaced supercells: 1 s on 4 vCPUs (AMD EPYC).", "r²SCAN+rVV10 single point, 116 runs: from 9 s (32 atoms, 9 k-points) to 35 s (40 atoms, 12 k-points) on 16 vCPUs, summing to 31 min.", "r²SCAN+rVV10 single point, 28 runs (24 atoms): from 25 s (9 k-points) to 41 s (12 k-points) on 4 vCPUs (AMD EPYC), summing to 15 min.", "r²SCAN DFPT permittivity and Born charges with their ground state (8 atoms, 120 k-points, further k-points of its own for the field's response): 81 s on 16 vCPUs (AMD EPYC).", "phono3py and FourPhonon, phonon Boltzmann transport with three-phonon scattering and randomly sampled four-phonon processes, after a fit of force constants to given forces (8 atoms, 1,210 three-phonon q-points): 2.5 min on 16 vCPUs (AMD EPYC).", "Together these used 10 vCPU-hours."]}}